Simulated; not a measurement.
{"formula": "MnPd4PtP", "space_group": "P4/mmm", "property": "relaxed structure and formation energy", "method": {"name": "r²SCAN", "program": "our DFT code", "known_error": "On magnetic metals in our tests, it missed measured formation enthalpies by 0.08 eV per atom and volumes by 2% on average. Its competing phases and elements may have used one too. Put on one zero, their energies agreed within 0.13 meV per atom in nine of ten, but about one magnetic run in fifty ended in another state."}, "notes": ["A learned potential took the relaxation's first steps, and DFT finished it. No distortion of lower symmetry was looked for, except any that an order of spins or orbitals brings, so the crystal may be unstable against one.", "The values with spin–orbit coupling rest on a further run, with no atom moved and the spins started along c. All the others leave it out. In our tests on six compounds, our DFT code and VASP differed by 0.01 eV per atom on average in the coupling's effect on the formation energy.", "The hull is built from a list of measured and predicted phases of these elements, in the same method. Most of those were relaxed by a learned potential and then loosely by DFT, which in a few left the potential's cell as it was.", "In our tests the cohesive energies of 22 transition metals missed by 0.4 eV per atom on average, and a compound carries its elements' errors in proportion.", "The states at the Fermi level are averaged over about 0.1 eV.", "Our list of phases has no other structure of this formula, so none was compared.", "r²SCAN can give a metal moments that are too large, or that the real one lacks, and can choose the wrong order."], "structure": {"cell": {"a": 3.897, "c": 6.887}, "sites": [["Mn", "1a", 0, 0, 0], ["Pd", "4i", 0, 0.5, 0.2942], ["Pt", "1c", 0.5, 0.5, 0], ["P", "1d", 0.5, 0.5, 0.5]], "relaxed_in": "r²SCAN", "before_relaxation": {"source": "a calculated one from the Open Quantum Materials Database", "space_group": "P4/mmm", "cell": {"a": 3.929, "c": 6.896}, "sites": [["Mn", "1a", 0, 0, 0], ["Pd", "4i", 0, 0.5, 0.2927], ["Pt", "1c", 0.5, 0.5, 0], ["P", "1d", 0.5, 0.5, 0.5]]}}, "values": {"formation_energy_eV_per_atom": -0.541, "energy_above_hull_meV_per_atom": 0, "cohesive_energy_eV_per_atom": 4.64, "band_gap_eV": 0.0, "states_at_fermi_level_per_eV_per_atom": 0.26, "unenhanced_sommerfeld_coefficient_mJ_per_K2_per_mol_of_atoms": 0.62, "density_g_per_cm3": 11.22, "volume_Å3_per_atom": 14.94, "magnetic_order": "ferromagnetic", "kind_of_order_is_decided_in_this_method": true, "net_moment_μB_per_formula_unit": 4.61, "formation_energy_with_spin_orbit_eV_per_atom": -0.529, "band_gap_with_spin_orbit_eV": 0.0, "states_at_fermi_level_with_spin_orbit_per_eV_per_atom": 0.28, "dimensions_of_bonding": 3, "is_polar": false, "nearest_neighbours_Å": {"Pd–P": 2.41, "Mn–Pt": 2.76}, "neighbours": {"Mn": "4 Pt at 2.76 Å and 8 Pd at 2.81 Å [cuboctahedron]", "Pd": "2 P at 2.41 Å (108° apart), 5 Pd (4 at 2.76 and 1 at 2.83 Å), 2 Mn at 2.81 Å and 2 Pt at 2.81 Å", "Pt": "4 Mn at 2.76 Å and 8 Pd at 2.81 Å [cuboctahedron]", "P": "8 Pd at 2.41 Å [PPd₈ cube]"}, "shortest_distances_of_other_pairs_Å": {"Mn–Mn": 3.9, "Pt–Pt": 3.9}, "lowest_mixture_of_other_formulas": [{"formula": "MnPd5P", "space_group": "P4/mmm", "share_of_atoms": 0.5, "formation_energy_eV_per_atom": -0.528, "structure_is_from": "OQMD"}, {"formula": "Pd3P", "space_group": "Pnma", "share_of_atoms": 0.286, "formation_energy_eV_per_atom": -0.509, "structure_is_from": "the Materials Project"}, {"formula": "Mn3Pt5", "space_group": "Cmmm", "share_of_atoms": 0.143, "formation_energy_eV_per_atom": -0.642, "structure_is_by_analogy": true}, {"formula": "MnPt3", "space_group": "Pm-3m", "share_of_atoms": 0.071, "formation_energy_eV_per_atom": -0.515, "structure_is_from": "the Materials Project"}], "energy_above_that_mixture_meV_per_atom": -3}, "notes_on_the_results": {"notes": ["The formation energy is relative to antiferromagnetic δ-Mn (lower in r²SCAN than its usual form), fcc Pd (ferromagnetic in r²SCAN, unlike the real metal; the moments lower that metal by about 10 meV per Pd atom), fcc Pt and black P (measured enthalpies usually start from red P or else from white P, which lies higher).", "The relaxed crystal is itself among the listed phases, one from OQMD."]}, "run_times": {"relaxation_and_ground_state": ["The learned potential PET-OMat, first guess at the structure, which DFT may not use (7 atoms): 8 s on 4 vCPUs (AMD EPYC).", "Our DFT code, r²SCAN single point, 11 runs (spin-polarised): from 8 s (7 atoms, 96 k-points) to 30 s (7 atoms, 968 k-points) on 4 vCPUs (AMD EPYC), summing to 2.7 min.", "Our DFT code, r²SCAN single point, 4 runs (spin-polarised): from 14 s (14 atoms, 216 k-points, light settings) to 34 s (28 atoms, 128 k-points, light settings) on 16 vCPUs (AMD EPYC), summing to 76 s.", "Our DFT code, r²SCAN relaxation, 3 runs (spin-polarised, 4 steps): from 8 s (7 atoms, 384 k-points) to 20 s (14 atoms, 484 k-points) on 16 vCPUs (AMD EPYC), summing to 37 s.", "Our DFT code, r²SCAN single point with band energies (7 atoms, 968 k-points, bands at 205 k-points, spin-polarised): 12 s on 16 vCPUs (AMD EPYC).", "Our DFT code, r²SCAN single point with density of states (7 atoms, 216 k-points, 1,728-point k-mesh for the density of states, spin-polarised): 11 s on 16 vCPUs (AMD EPYC).", "Our DFT code, r²SCAN+SOC single point with density of states (7 atoms, 216 k-points, 1,728-point k-mesh for the density of states): 56 s on 16 vCPUs (AMD EPYC).", "Together these used 62 vCPU-minutes."]}}